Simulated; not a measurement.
{"formula": "Y2SiO4Se", "space_group": "Pbcm", "property": "electronic permittivity and Born charges", "method": {"name": "HSE06 perturbation theory, with the ions held, on the structure from r²SCAN", "program": "dft", "known_error": "In our tests of HSE06 on 19 crystals without moments, the electronic permittivity was typically 2% from the measured one, and at worst 35% too low."}, "notes": ["The indices and the reflectance, at normal incidence, hold well below the gap and above the vibrations, and the polarisability is by Clausius and Mossotti's relation. A single permittivity is a mean over directions, and the single index and the reflectance follow from the mean electronic permittivity. The principal indices are listed lowest first, and the birefringence is their spread.", "Tensors have x along a and y in the plane of a and b, and a Born tensor is that of the atom at its site's listed position, with a row for each direction of the field. An element's sites are numbered in the structure's order.", "The structure's stability wasn't tested in HSE06.", "The remaining notes are on the crystal's structure and ground state.", "The gap in r²SCAN is typically 20 to 30% too narrow, by our tests."], "caution": "Some of these results are doubtful; see the notes after them.", "structure": {"cell": {"a": 6.01, "b": 6.942, "c": 10.796}, "sites": [["Y", "4c", 0.1082, 0.25, 0], ["Y", "4d", 0.3688, 0.5292, 0.25], ["Si", "4c", 0.6128, 0.25, 0], ["O", "8e", 0.2244, 0.5693, 0.0315], ["O", "8e", 0.4467, 0.2396, 0.6201], ["Se", "4d", 0.0751, 0.8738, 0.25]], "relaxed_in": "r²SCAN", "starting_structure": "a calculated one from the Open Quantum Materials Database"}, "values": {"electronic_permittivity": 4.58, "refractive_index": 2.14, "principal_refractive_indices": [2.131, 2.136, 2.152], "birefringence": 0.022, "reflectance_below_the_gap": 0.132, "electronic_polarisability_Å3_per_formula_unit": 14.6, "electronic_permittivity_tensor": [[4.56, 0, 0], [0, 4.63, 0], [0, 0, 4.54]], "born_charges_e": [{"site": "Y1", "mean": 4.0, "tensor": [[3.76, 0, 0], [0, 4.04, -0.01], [0, 0.21, 4.21]]}, {"site": "Y2", "mean": 3.94, "tensor": [[4.22, -0.24, 0], [-0.13, 4.04, 0], [0, 0, 3.56]]}, {"site": "Si", "mean": 3.38, "tensor": [[3.74, 0, 0], [0, 2.76, -0.04], [0, -0.2, 3.64]]}, {"site": "O1", "mean": -2.3, "tensor": [[-2.11, -0.25, -0.05], [-0.33, -2.51, 0.21], [-0.06, 0.16, -2.28]]}, {"site": "O2", "mean": -2.3, "tensor": [[-2.63, -0.33, 0.06], [-0.21, -1.88, 0.12], [0.01, 0.06, -2.39]]}, {"site": "Se", "mean": -2.12, "tensor": [[-2.24, 0.35, 0], [0.41, -2.06, 0], [0, 0, -2.08]]}]}, "ground_state": {"method": "r²SCAN", "program": "dft", "energy_above_hull_meV_per_atom": 0, "magnetic_order": "none"}, "notes_on_the_results": {"notes": ["Those differ slightly, which adds to the error of any difference between the runs, and can by itself fail a check.", "The field's k-mesh was a little too coarse. So HSE06's response is corrected by two thirds of the change that r²SCAN shows from that mesh to a converged one, since HSE06's electronic permittivity changed by about that share in our tests. Uncorrected, the mean electronic permittivity is 4.52."]}, "run_times": {"this_property": ["HSE06 single point (32 atoms, 8 k-points): 34 s on 16 vCPUs (Intel Xeon).", "HSE06 DFPT permittivity and Born charges with their ground state (32 atoms, 8 k-points): 21 min on 16 vCPUs (Intel Xeon).", "r²SCAN DFPT permittivity and Born charges with their ground state (32 atoms, 8 k-points): 3.0 min on 16 vCPUs (Intel Xeon).", "r²SCAN DFPT permittivity and Born charges with their ground state (32 atoms, 24 k-points, further k-points of its own for the field's response): 80 s on 16 vCPUs (Intel Xeon).", "Together these used 6.9 vCPU-hours."]}}